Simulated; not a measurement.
{"formula": "ZnWO4", "space_group": "P2/c", "property": "relaxed structure and ground state", "method": {"name": "vdW-DF3-opt2", "program": "VASP 6.6.1", "in_general": "The crystal is relaxed with density functional theory in VASP, a plane-wave PAW code, using vdW-DF3-opt2, a nonlocal van der Waals functional, with spin. DFT starts from a learned potential's guess (PET-MAD or PET-OMat) where that lies near the starting structure, and from the starting structure too where the guess goes far. A few collinear magnetic orders are tried wherever a moment survives, and the relaxation keeps the starting symmetry unless such an order lowers it. All this is at 0 K, for perfectly ordered crystals, without zero-point energy, spin–orbit coupling or a Hubbard U. VASP gives the energies, forces and stresses, and our own optimiser moves the atoms and the cell, with the stress corrected for the finite cutoff."}, "values": {"volume_Å3_per_atom": 11.06, "density_g_per_cm3": 7.84, "formation_energy_eV_per_atom": -2.113, "band_gap_eV": 2.84, "least_direct_gap_eV": 2.87, "magnetic_order": "none"}, "structure": {"cell": {"a": 4.683, "b": 5.744, "c": 4.935, "beta": 90.58}, "sites": [["Zn", "2e", 0, 0.1792, 0.25], ["W", "2f", 0.5, 0.6816, 0.25], ["O", "4g", 0.2432, 0.1235, 0.5969], ["O", "4g", 0.2827, 0.3947, 0.0645]], "relaxed_in": "vdW-DF3-opt2", "starting_structure": "a measured one from the Crystallography Open Database", "before_relaxation": {"space_group": "P2/c", "cell": {"a": 4.699, "b": 5.729, "c": 4.937, "beta": 90.61}, "sites": [["Zn", "2e", 0, 0.184, 0.25], ["W", "2f", 0.5, 0.6826, 0.25], ["O", "4g", 0.2435, 0.1223, 0.6004], ["O", "4g", 0.2831, 0.3949, 0.0637]]}}, "measured": ["Measured at 293 K: a = 4.699 Å, b = 5.729 Å, c = 4.937 Å and β = 90.61° (Acta Chemica Scandinavica, 1999; COD 1520641). The relaxed volume is 0.1% smaller. In the measured cell, the relaxed fractional coordinates put every atom within 0.03 Å of its measured place."], "notes_on_the_results": {"notes": ["Relaxed ZnWO₄: space group P2/c, 12 atoms in the primitive cell, 11.06 Å³ per atom, 7.84 g/cm³", "Neighbours: Zn has 6 O (2 at 2.04, 2 at 2.07 and 2 at 2.22 Å) [ZnO₆ octahedron, angles 77 to 105°]. W has 6 O (2 at 1.80, 2 at 1.92 and 2 at 2.14 Å) [WO₆ octahedron, uneven bonds, angles 74 to 103°]. O1 has 1 W at 1.80 Å and 2 Zn at 2.07 and 2.22 Å. O2 has 2 W at 1.92 and 2.14 Å and 1 Zn at 2.04 Å. The shortest Zn–Zn distance is 3.21 Å, W–W 3.23 Å and Zn–W 3.48 Å.", "Formation energy: −2.113 eV per atom, from hcp Zn (space group P6_3/mmc), bcc W (space group Im-3m) and O₂ molecules.", "Magnetism: no moments survive from a start with parallel spins.", "Band gap (vdW-DF3-opt2): 2.84 eV, indirect, from a point near k = (0.24, 0.5, 0.39) to the zone-boundary point k = (0, 0.5, 0). The least direct gap is 2.87 eV, at the zone-boundary point k = (0, 0.5, 0). Here k is in the reciprocal axes of the conventional cell."]}, "run_times": {"this_calculation": ["VASP, vdW-DF3-opt2 single point, 2 runs (12 atoms): 82 s (36 k-points, spin-polarised, light settings) and 1.9 min (144 k-points) on 16 vCPUs (AMD EPYC).", "The learned potential PET-OMat, finite-difference Hessian to precondition DFT's relaxation (12 atoms): 14 s on 4 vCPUs (AMD EPYC).", "VASP, vdW-DF3-opt2 relaxation (12 atoms, 36 k-points, 4 steps): 1.8 min on 16 vCPUs (AMD EPYC).", "VASP, vdW-DF3-opt2 single point with band energies (12 atoms, 72 k-points, bands at 205 k-points): 2.9 min on 16 vCPUs (AMD EPYC).", "Together these used 2.1 vCPU-hours."]}}